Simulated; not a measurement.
{"material": "amorphous Nb₅₃Ba₂₇Si₂₀ oxide", "family": "optical oxide films and glasses", "design": {"base": "Nb", "second": "Si", "second_percent": 20, "third": "Ba", "third_percent": 27, "fourth": null, "fourth_percent": 0}, "nominal_atomic_percent": {"Ba": 9.02, "Nb": 17.7, "O": 66.61, "Si": 6.68}, "method": "One cell of this glass, which learned potentials quenched from the melt and DFT then relaxed. One cell's values scatter about the glass's. Springs kept the hot anions from pairing. So fast a quench leaves more disorder than a real glass has, and the composition may really crystallise or unmix. VASP then calculated the cells in r²SCAN+rVV10 at one k-point, without spin. A cell counts as relaxed if no force is over 0.15 eV/Å. A learned potential proposes how the ions follow a strain or a field, and directions in which it slides are pinned. That can leave one cell's modulus a fifth too high. The moduli are Voigt's averages, an upper bound. Neighbours are counted within 1.32 times the cation's usual distance to its three nearest anions, and their means are over the cations. The mean bond length averages each kind of bond's median. The formation energy is from the elements' crystals and molecules, whose runs had their own cutoff and k-meshes, with no correction. The electrons' responses are plain r²SCAN's. The spectrum is of independent electrons on a finer mesh, with the empty bands raised by HSE06's shift. Tauc's line is fitted where α is 30,000 to 200,000 per cm, and no gap is given where it ends well below the cells' lowest transitions. The index is at 633 nm, from ε∞ in a finite field, with that spectrum's dispersion.", "check_against_measurements": {"summary": "Against measurements on dense films and bulk glasses of oxides and oxynitrides, this method's mean error, and its root-mean-square error in a change, were: density 1% low and 5% (45 cases); Young's modulus 18% low and 21% (29 cases); index 1% high and 3% (34 cases); dielectric constant κ 3% low and 37% (76 cases); Tauc gap 13% low and 23% (31 cases, and 1 with no value). Over amorphous materials of all sorts, they were 1% high and 2% for 50 bond lengths, and 1% high and 13% for 53 coordination numbers. No formation energy or thermal conductivity was compared.", "properties": {"density": {"bar": "met", "least_change_taken_as_resolved": "12%"}, "Young's modulus": {"bar": "missed, with an error in a change of 21% (23% among films), against a bar of 11% and 64% for predicting no change", "least_change_taken_as_resolved": "26%"}, "refractive index": {"bar": "missed, with an error in a change of 4.1% among films, against a bar of 3.5% and 19% for predicting no change", "least_change_taken_as_resolved": "7%"}, "dielectric constant κ": {"bar": "missed, with an error in a change of 37% (45% among films), against a bar of 15% and 90% for predicting no change", "least_change_taken_as_resolved": "57%"}, "Tauc gap": {"bar": "missed, with an error in a change of 23%, against a bar of 9% and 39% for predicting no change", "least_change_taken_as_resolved": "26%"}, "mean bond length": {"bar": "missed, with an error in a change of 2.7% among films, against a bar of 2% and 22% for predicting no change", "least_change_taken_as_resolved": "4%"}, "mean coordination number": {"bar": "missed, with an error in a change of 13% (15% among films), against a bar of 10% and 69% for predicting no change", "least_change_taken_as_resolved": "17%"}}}, "atoms_in_the_cell": {"Ba": 10, "Nb": 18, "O": 69, "Si": 7}, "density_g_per_cm3": 4.519, "youngs_modulus_gpa": 61.54, "mean_coordination": 6.229, "mean_bond_length_angstrom": 2.289, "formation_energy_ev_per_atom": -3.056, "bulk_modulus_gpa": 54.826, "shear_modulus_gpa": 23.436, "failures": [], "structure_from_the_learned_potential": {"cubic_cell_side_angstrom": 11.719, "positions_angstrom": {"Ba": [[10.673, 7.744, 4.16], [7.428, 0.315, 9.356], [10.795, 9.982, 8.76], [8.624, 0.811, 2.097], [4.42, 5.602, 8.044], [8.371, 6.975, 7.077], [4.21, 10.596, 7.392], [1.088, 2.932, 1.62], [6.795, 4.875, 4.475], [3.936, 10.324, 2.554]], "Nb": [[8.108, 3.618, 10.764], [3.711, 2.322, 5.15], [7.011, 8.458, 10.007], [9.984, 1.682, 6.326], [1.502, 11.393, 11.201], [1.949, 4.823, 4.95], [5.404, 2.002, 2.66], [1.263, 7.806, 6.9], [3.185, 2.149, 9.686], [2.921, 6.342, 2.193], [0.056, 6.832, 0.525], [1.333, 1.842, 7.292], [4.407, 7.817, 5.244], [6.029, 7.192, 1.303], [8.288, 10.823, 5.848], [1.05, 10.534, 5.346], [9.182, 8.897, 0.56], [4.665, 4.53, 0.279]], "O": [[6.999, 2.837, 2.576], [9.329, 5.278, 5.367], [2.845, 5.207, 0.65], [6.331, 7.205, 8.946], [2.493, 3.171, 8.185], [9.992, 6.875, 1.624], [8.383, 8.953, 8.955], [9.669, 4.571, 2.865], [5.847, 0.345, 2.142], [5.688, 8.911, 0.198], [1.644, 3.013, 5.504], [9.067, 4.704, 0.312], [7.026, 2.785, 9.135], [3.888, 7.801, 1.619], [3.197, 6.662, 4.162], [0.075, 5.078, 4.405], [5.696, 10.033, 9.749], [10.365, 10.041, 1.645], [3.621, 10.701, 11.531], [2.371, 4.566, 3.125], [7.877, 8.761, 2.038], [1.585, 7.592, 11.394], [7.46, 10.141, 4.196], [9.435, 0.219, 7.423], [0.28, 0.516, 6.119], [1.254, 8.549, 5.072], [8.449, 10.206, 11.3], [1.648, 7.512, 8.806], [4.761, 9.576, 5.03], [7.807, 7.537, 11.527], [9.072, 0.634, 4.918], [8.604, 2.774, 6.969], [10.422, 2.867, 4.79], [2.26, 1.491, 11.304], [3.735, 8.463, 10.106], [4.543, 1.123, 9.254], [11.215, 0.861, 2.104], [11.679, 10.477, 3.73], [5.784, 6.86, 5.912], [8.616, 1.961, 11.226], [5.533, 2.134, 4.702], [1.255, 10.794, 1.33], [11.215, 7.557, 7.01], [8.143, 7.578, 4.46], [7.501, 6.009, 1.983], [0.034, 5.136, 0.124], [3.213, 1.174, 6.521], [4.964, 5.574, 2.098], [6.862, 10.958, 6.986], [11.353, 2.534, 7.537], [1.735, 0.819, 8.831], [6.757, 4.648, 7.174], [9.46, 9.495, 6.192], [3.951, 3.808, 10.333], [6.455, 3.898, 11.543], [1.28, 9.857, 7.181], [5.839, 8.025, 3.207], [4.419, 2.925, 1.285], [1.815, 5.964, 6.442], [11.544, 11.711, 10.83], [3.479, 7.997, 6.856], [8.723, 4.515, 9.073], [2.588, 11.061, 4.731], [5.382, 6.291, 11.484], [1.051, 6.968, 2.182], [1.504, 9.834, 10.033], [3.353, 1.778, 3.412], [3.859, 4.204, 5.47], [10.625, 8.162, 11.23]], "Si": [[7.342, 8.624, 3.595], [7.73, 3.718, 8.002], [9.027, 5.529, 1.695], [4.593, 9.61, 10.91], [2.123, 8.327, 10.085], [11.563, 11.035, 2.195], [10.275, 4.433, 4.431]]}}, "structure_relaxed_by_dft": {"cubic_cell_side_angstrom": 11.688, "positions_angstrom": {"Ba": [[10.663, 7.735, 4.145], [7.405, 0.33, 9.317], [10.771, 9.985, 8.727], [8.557, 0.751, 2.041], [4.414, 5.573, 8.026], [8.388, 6.953, 7.068], [4.191, 10.553, 7.391], [0.976, 2.99, 1.564], [6.779, 4.839, 4.459], [3.864, 10.288, 2.558]], "Nb": [[8.129, 3.61, 10.71], [3.663, 2.241, 5.142], [6.975, 8.457, 9.961], [9.982, 1.662, 6.275], [1.474, 11.405, 11.169], [1.99, 4.797, 4.929], [5.363, 1.941, 2.676], [1.285, 7.772, 6.869], [3.198, 2.172, 9.717], [2.911, 6.311, 2.165], [0.045, 6.844, 0.504], [1.321, 1.87, 7.339], [4.412, 7.785, 5.207], [6.032, 7.205, 1.298], [8.278, 10.787, 5.848], [1.042, 10.53, 5.353], [9.139, 8.872, 0.545], [4.709, 4.506, 0.323]], "O": [[6.961, 2.785, 2.597], [9.305, 5.233, 5.36], [2.868, 5.204, 0.613], [6.303, 7.199, 8.901], [2.474, 3.186, 8.208], [9.954, 6.882, 1.597], [8.361, 8.962, 8.933], [9.678, 4.582, 2.85], [5.801, 0.294, 2.113], [5.673, 8.925, 0.209], [1.644, 2.986, 5.508], [9.073, 4.697, 0.298], [7.006, 2.806, 9.104], [3.897, 7.775, 1.601], [3.193, 6.607, 4.148], [0.099, 5.062, 4.407], [5.672, 10.035, 9.72], [10.306, 9.986, 1.677], [3.598, 10.71, 11.517], [2.36, 4.541, 3.085], [7.771, 8.685, 2.01], [1.589, 7.628, 11.388], [7.458, 10.103, 4.179], [9.383, 0.205, 7.383], [0.248, 0.524, 6.131], [1.286, 8.54, 5.052], [8.388, 10.206, 11.297], [1.621, 7.529, 8.789], [4.738, 9.556, 5.017], [7.784, 7.52, 11.479], [9.036, 0.625, 4.883], [8.591, 2.752, 6.928], [10.412, 2.838, 4.74], [2.236, 1.534, 11.317], [3.726, 8.471, 10.085], [4.526, 1.107, 9.263], [11.146, 0.857, 2.09], [11.669, 10.457, 3.724], [5.788, 6.846, 5.895], [8.646, 1.952, 11.171], [5.484, 2.019, 4.722], [1.225, 10.749, 1.315], [11.205, 7.496, 6.949], [8.143, 7.538, 4.441], [7.477, 5.971, 1.977], [0.056, 5.161, 0.054], [3.162, 1.153, 6.572], [4.959, 5.543, 2.104], [6.832, 10.878, 6.964], [11.296, 2.546, 7.535], [1.7, 0.832, 8.872], [6.754, 4.648, 7.139], [9.469, 9.459, 6.161], [4.0, 3.812, 10.311], [6.481, 3.89, 11.53], [1.281, 9.83, 7.173], [5.803, 7.967, 3.255], [4.42, 2.898, 1.286], [1.849, 5.924, 6.428], [11.471, 0.012, 10.824], [3.479, 7.954, 6.828], [8.742, 4.51, 9.018], [2.588, 11.076, 4.76], [5.407, 6.294, 11.462], [1.034, 6.936, 2.171], [1.5, 9.858, 9.992], [3.311, 1.75, 3.382], [3.877, 4.137, 5.428], [10.588, 8.187, 11.169]], "Si": [[7.314, 8.587, 3.599], [7.735, 3.712, 7.958], [9.008, 5.521, 1.68], [4.578, 9.625, 10.893], [2.111, 8.349, 10.064], [11.512, 11.001, 2.19], [10.271, 4.416, 4.418]]}}, "run_times": ["melt and quench on the learned potential PET-MAD-S 1.6 (with VASP's single points, to correct its pressure), 6 runs (99 to 104 atoms): 8,626 to 9,340 s each on 4 vCPUs (AMD EPYC).", "r²SCAN+rVV10 relaxation in VASP, 6 runs (99 to 104 atoms): 611 to 2,366 s each on 16 vCPUs (AMD EPYC, Intel Xeon).", "r²SCAN response to a field in VASP, 4 runs (99 to 102 atoms): 2,970 to 4,806 s each on 16 vCPUs (AMD EPYC, Intel Xeon).", "r²SCAN+rVV10 force constants in VASP, 4 runs (99 to 102 atoms): 629 to 920 s each on 16 vCPUs (AMD EPYC, Intel Xeon).", "r²SCAN+rVV10 elastic constants in VASP, 6 runs (99 to 104 atoms): 1,049 to 2,168 s each on 16 vCPUs (AMD EPYC, Intel Xeon).", "HSE06 levels in VASP, 4 runs (99 to 102 atoms): 397 to 1,471 s each on 16 vCPUs (AMD EPYC, Intel Xeon).", "r²SCAN optical spectrum in VASP, 4 runs (99 to 102 atoms): 1,097 to 1,396 s each on 16 vCPUs (AMD EPYC)."]}